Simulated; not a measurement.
{"material": "amorphous Hf₀.₉Pr₀.₁O₁.₉₅ on GaN", "family": "amorphous insulators on GaN and silicon carbide", "design": {"channel": "GaN", "host": "Hf", "guest": "Pr", "share": 0.1, "nitrogen": 0}, "what": "one cell of amorphous Hf₀.₉Pr₀.₁O₁.₉₅", "formula": "Hf32Pr4O70", "method": "Quenched from the melt with the learned potential PET-MAD, which also gave the vibrations, and relaxed with its cell in r²SCAN (our DFT code). The gap with vibrations is from one snapshot, so its difference from the gap at rest is noisy. A gap is at Γ. It passes over one filled level for every 20 anions, and up to as many empty ones that are spread over fewer than ten atoms. The optical permittivity is from r²SCAN in VASP.", "check_against_measurements": {"summary": "Barriers for holes were compared with 18 photoemission values from three groups, mostly of simple oxides on GaN. A change of insulator within one group's values was 0.63 eV off, against 1.03 eV for predicting no change, but among the metal oxides alone it was hardly better than predicting no change. Barriers for electrons failed the same check (1.6 eV off, no better than no change), and oxynitrides, the interface's own dipole and the other properties are unchecked.", "properties": {"barrier for holes": {"bar": "missed, with an error in a change of 0.63 eV, where 0.5 was allowed and predicting no change gives 1.03", "least_change_taken_as_resolved": "0.65 eV"}}, "failed": {"barrier for electrons": "an error in a change of 1.63 eV, against a bar of 0.50 and 1.60 for predicting no change"}}, "known_limit": "Against 12 measured cases on GaN and SiC, ten of this method's conduction edges were within about 0.8 eV, as often high as low. MgO's was about 3 eV too low, and that of an oxide of Al and Ti 1.5 eV too high. So a change in the barrier for electrons between insulators was no better than predicting none. Where our DFT code holds a lanthanide's 4f shell in the core, it uses pslibrary's PAW files with an added f projector. That projector was set by agreement with VASP, so a repeat in VASP isn't wholly independent.", "caveats": ["The learned potential treated Pr as La. DFT has Pr with its 4f shell in the core, so the edges leave out any 4f levels.", "By our own rule, a cell is partly crystallised if its cations' strongest Bragg peak is over half a perfect crystal's. Glassy ones have 0.15 to 0.4 of it, and some lie between.", "The hybrid's gaps of these glasses can miss those of real films by about 2 eV either way. Silica's is 9.9 eV against a measured 8.9 (Afanas'ev and Stesmans, 2000), and MgO's barriers on GaN are 2.3 eV for holes and 0.1 for electrons, against a measured 1.2 and 2.8 (Supardan and colleagues, 2019)."], "quench_ps": 14.1, "partly_crystallised": false, "density_g_cm3": 8.866, "optical_permittivity_zz": 4.154, "gap_ev": {"r2scan": 4.627, "hse06": 5.753, "dielectric_dependent_pbe0": 6.429, "dielectric_dependent_pbe0_with_vibrations": 6.268}, "cations": {"Hf": {"anions_around": 6.438, "median_bond_angstrom": 2.106}, "Pr": {"anions_around": 7.75, "median_bond_angstrom": 2.494}}, "largest_force_left_ev_angstrom": 0.041, "structure_from_learned_potential": {"lattice_angstrom": [[11.155, 0.0, 0.0], [0.0, 11.155, 0.0], [0.0, 0.0, 11.155]], "sites_fractional": [["O", 0.4437, 0.4724, 0.9688], ["Hf", 0.5314, 0.8823, 0.503], ["Hf", 0.642, 0.6919, 0.7093], ["Pr", 0.4866, 0.2451, 0.9563], ["Hf", 0.122, 0.6238, 0.7581], ["Hf", 0.9171, 0.717, 0.5569], ["O", 0.665, 0.124, 0.9582], ["O", 0.0735, 0.2287, 0.5512], ["O", 0.5086, 0.3796, 0.3334], ["O", 0.3915, 0.4969, 0.5677], ["O", 0.9226, 0.107, 0.0162], ["O", 0.0513, 0.5735, 0.5774], ["O", 0.2076, 0.9539, 0.6982], ["Hf", 0.95, 0.2368, 0.1483], ["O", 0.0387, 0.7845, 0.6811], ["Hf", 0.753, 0.4984, 0.0614], ["Hf", 0.3801, 0.2524, 0.3681], ["Hf", 0.8235, 0.4732, 0.804], ["Hf", 0.8035, 0.986, 0.0961], ["Hf", 0.8241, 0.1575, 0.8666], ["O", 0.2459, 0.5626, 0.8757], ["O", 0.6771, 0.5381, 0.3551], ["O", 0.5655, 0.8745, 0.3285], ["O", 0.9927, 0.1157, 0.29], ["O", 0.6102, 0.6091, 0.1069], ["Hf", 0.9953, 0.6852, 0.0601], ["Hf", 0.3518, 0.07, 0.6662], ["O", 0.8681, 0.6125, 0.1774], ["O", 0.637, 0.9135, 0.0949], ["Pr", 0.6065, 0.2476, 0.6018], ["O", 0.805, 0.3348, 0.9212], ["O", 0.612, 0.3699, 0.1147], ["O", 0.278, 0.7293, 0.4316], ["O", 0.0726, 0.3102, 0.0266], ["O", 0.2769, 0.3311, 0.8989], ["Hf", 0.7546, 0.9735, 0.6414], ["O", 0.4368, 0.8116, 0.9392], ["Hf", 0.9527, 0.9607, 0.3996], ["Hf", 0.1173, 0.2184, 0.3785], ["O", 0.8162, 0.8014, 0.6999], ["O", 0.4218, 0.5975, 0.3117], ["O", 0.7935, 0.5936, 0.6448], ["O", 0.6692, 0.5292, 0.8833], ["Hf", 0.2326, 0.4558, 0.0318], ["Hf", 0.7883, 0.4608, 0.4865], ["O", 0.4123, 0.1805, 0.5302], ["O", 0.2015, 0.4449, 0.6702], ["O", 0.7309, 0.2963, 0.4209], ["O", 0.9056, 0.0372, 0.5575], ["Hf", 0.0677, 0.08, 0.6545], ["O", 0.8829, 0.6098, 0.4097], ["O", 0.9628, 0.4017, 0.4459], ["O", 0.2449, 0.3595, 0.4226], ["O", 0.9749, 0.0105, 0.7964], ["O", 0.3329, 0.6075, 0.1072], ["O", 0.7637, 0.9612, 0.8545], ["O", 0.1478, 0.5746, 0.3341], ["Hf", 0.5132, 0.6455, 0.945], ["O", 0.8062, 0.8466, 0.4749], ["Hf", 0.0238, 0.3812, 0.6296], ["Hf", 0.4918, 0.9784, 0.1941], ["O", 0.6247, 0.4523, 0.5739], ["O", 0.6292, 0.031, 0.5256], ["O", 0.0646, 0.3348, 0.2522], ["Hf", 0.4683, 0.4844, 0.1725], ["O", 0.5755, 0.7029, 0.5252], ["O", 0.0846, 0.5346, 0.1098], ["O", 0.7756, 0.1447, 0.1921], ["O", 0.4475, 0.0325, 0.0288], ["O", 0.4749, 0.0548, 0.7907], ["O", 0.8763, 0.5814, 0.9522], ["Hf", 0.228, 0.5491, 0.5035], ["Hf", 0.2682, 0.7069, 0.2503], ["Hf", 0.9931, 0.5012, 0.2857], ["O", 0.26, 0.143, 0.3074], ["O", 0.1293, 0.7737, 0.1494], ["O", 0.9981, 0.2313, 0.7711], ["O", 0.4849, 0.6105, 0.7646], ["O", 0.8946, 0.8412, 0.0189], ["O", 0.8409, 0.3705, 0.6494], ["O", 0.0391, 0.8073, 0.4451], ["O", 0.1216, 0.0126, 0.4841], ["O", 0.7447, 0.1416, 0.7076], ["O", 0.3506, 0.866, 0.1993], ["Hf", 0.9242, 0.8504, 0.8369], ["Hf", 0.1943, 0.8397, 0.5519], ["Hf", 0.368, 0.461, 0.7602], ["Pr", 0.7303, 0.7348, 0.2934], ["O", 0.0694, 0.7404, 0.8994], ["O", 0.8588, 0.9096, 0.2472], ["O", 0.3379, 0.3632, 0.1524], ["O", 0.2208, 0.1735, 0.7241], ["O", 0.5222, 0.1481, 0.2666], ["O", 0.8393, 0.3788, 0.1856], ["Hf", 0.5231, 0.542, 0.4539], ["Hf", 0.574, 0.9424, 0.906], ["O", 0.2479, 0.6837, 0.6442], ["O", 0.6436, 0.7597, 0.8782], ["Hf", 0.1401, 0.2145, 0.8921], ["O", 0.5958, 0.8679, 0.6809], ["Hf", 0.6669, 0.2687, 0.2591], ["Pr", 0.2529, 0.89, 0.9987], ["O", 0.0025, 0.4867, 0.7863], ["O", 0.1897, 0.0705, 0.9705], ["O", 0.4782, 0.3208, 0.7598], ["O", 0.3665, 0.93, 0.5397]]}, "structure_after_r2scan": {"lattice_angstrom": [[11.327, -0.123, 0.039], [-0.123, 10.987, 0.14], [0.039, 0.14, 11.133]], "sites_fractional": [["O", 0.4444, 0.4784, 0.9734], ["Hf", 0.5239, 0.8827, 0.4994], ["Hf", 0.6418, 0.695, 0.7035], ["Pr", 0.481, 0.2536, 0.9675], ["Hf", 0.1203, 0.6223, 0.7638], ["Hf", 0.9188, 0.7147, 0.5575], ["O", 0.6518, 0.141, 0.9296], ["O", 0.0774, 0.2355, 0.548], ["O", 0.5108, 0.3822, 0.3333], ["O", 0.3871, 0.4989, 0.5728], ["O", 0.9226, 0.1158, 0.0118], ["O", 0.0516, 0.5738, 0.5777], ["O", 0.201, 0.9542, 0.6939], ["Hf", 0.9496, 0.2395, 0.1488], ["O", 0.0326, 0.7793, 0.6856], ["Hf", 0.7545, 0.5041, 0.0652], ["Hf", 0.3835, 0.2504, 0.3613], ["Hf", 0.8217, 0.4766, 0.8078], ["Hf", 0.8101, 0.9819, 0.0891], ["Hf", 0.8223, 0.1588, 0.8613], ["O", 0.2403, 0.5577, 0.883], ["O", 0.6761, 0.5385, 0.3612], ["O", 0.5631, 0.8701, 0.3262], ["O", 0.001, 0.1096, 0.2785], ["O", 0.6123, 0.6138, 0.1098], ["Hf", 0.0006, 0.6858, 0.0628], ["Hf", 0.3466, 0.0729, 0.6648], ["O", 0.8666, 0.6157, 0.1775], ["O", 0.6378, 0.9222, 0.0953], ["Pr", 0.6025, 0.2402, 0.6152], ["O", 0.8116, 0.3373, 0.9272], ["O", 0.6137, 0.3714, 0.1168], ["O", 0.2797, 0.7278, 0.4345], ["O", 0.0824, 0.3089, 0.032], ["O", 0.2791, 0.3269, 0.9049], ["Hf", 0.7593, 0.9724, 0.6093], ["O", 0.4425, 0.8129, 0.9445], ["Hf", 0.9594, 0.9571, 0.3882], ["Hf", 0.1256, 0.2084, 0.3771], ["O", 0.8129, 0.8101, 0.6994], ["O", 0.4248, 0.6005, 0.3131], ["O", 0.7906, 0.5955, 0.6438], ["O", 0.6715, 0.5341, 0.8871], ["Hf", 0.2284, 0.4479, 0.0401], ["Hf", 0.7812, 0.4581, 0.49], ["O", 0.4176, 0.1824, 0.529], ["O", 0.1958, 0.4435, 0.6756], ["O", 0.7215, 0.2921, 0.4267], ["O", 0.9124, 0.0439, 0.5388], ["Hf", 0.0669, 0.0813, 0.6494], ["O", 0.8814, 0.6121, 0.4104], ["O", 0.9512, 0.4032, 0.4531], ["O", 0.2509, 0.3534, 0.4179], ["O", 0.9642, 0.009, 0.7847], ["O", 0.3227, 0.5964, 0.1174], ["O", 0.7723, 0.9651, 0.8967], ["O", 0.1459, 0.571, 0.3398], ["Hf", 0.5217, 0.6501, 0.9432], ["O", 0.8133, 0.8458, 0.4691], ["Hf", 0.0152, 0.38, 0.6313], ["Hf", 0.494, 0.9772, 0.1912], ["O", 0.6195, 0.4485, 0.5793], ["O", 0.6297, 0.0325, 0.5053], ["O", 0.0582, 0.3335, 0.2621], ["Hf", 0.468, 0.4867, 0.1741], ["O", 0.5741, 0.7023, 0.5221], ["O", 0.0798, 0.53, 0.1145], ["O", 0.7776, 0.1434, 0.1891], ["O", 0.4476, 0.0365, 0.0258], ["O", 0.4733, 0.0496, 0.7787], ["O", 0.8764, 0.5918, 0.9498], ["Hf", 0.2263, 0.5468, 0.5083], ["Hf", 0.2692, 0.7031, 0.2541], ["Hf", 0.9898, 0.5011, 0.2911], ["O", 0.2656, 0.1366, 0.3038], ["O", 0.1349, 0.7722, 0.151], ["O", 0.9982, 0.2317, 0.7696], ["O", 0.486, 0.613, 0.7654], ["O", 0.9081, 0.8414, 0.0238], ["O", 0.8329, 0.3669, 0.6585], ["O", 0.0448, 0.807, 0.4458], ["O", 0.1256, 0.0202, 0.4781], ["O", 0.7489, 0.1236, 0.7015], ["O", 0.3522, 0.8633, 0.1973], ["Hf", 0.9211, 0.8476, 0.8392], ["Hf", 0.1955, 0.8395, 0.5513], ["Hf", 0.3643, 0.4612, 0.7646], ["Pr", 0.7288, 0.7355, 0.2954], ["O", 0.0763, 0.745, 0.9019], ["O", 0.8629, 0.9021, 0.2435], ["O", 0.3455, 0.3523, 0.1549], ["O", 0.2176, 0.1744, 0.7245], ["O", 0.524, 0.1475, 0.2607], ["O", 0.8388, 0.3803, 0.1906], ["Hf", 0.5202, 0.5371, 0.4566], ["Hf", 0.577, 0.9538, 0.9059], ["O", 0.245, 0.6854, 0.6483], ["O", 0.6443, 0.7696, 0.8696], ["Hf", 0.1389, 0.2118, 0.8916], ["O", 0.6014, 0.8713, 0.667], ["Hf", 0.6714, 0.2652, 0.26], ["Pr", 0.2577, 0.8835, 0.0017], ["O", 0.9969, 0.4878, 0.7871], ["O", 0.1822, 0.0629, 0.9654], ["O", 0.473, 0.3228, 0.7643], ["O", 0.3634, 0.9325, 0.5399]]}, "run_times": ["r²SCAN and HSE06 on the channel's crystal in our DFT code (4 atoms): 11 s on 16 vCPUs (Intel Xeon).", "melt, quench and vibrations of the glass with PET-MAD, 6 runs (106 atoms): 1,609 to 2,094 s each on 4 vCPUs (AMD EPYC).", "r²SCAN relaxation of the glass in our DFT code, 6 runs (106 atoms): 144 to 896 s each on 16 vCPUs (AMD EPYC, Intel Xeon).", "levels of the glass in our DFT code, once with HSE06 and twice with dielectric-dependent PBE0, 6 runs (106 atoms): 739 to 2,829 s each on 16 vCPUs (Intel Xeon).", "melt and quench of the insulator on the channel with PET-MAD, 10 runs (283 atoms): 890 to 1,595 s each on 16 vCPUs (AMD EPYC, Intel Xeon).", "r²SCAN relaxation of the stack in our DFT code, 10 runs (373 atoms): 545 to 998 s each on 16 vCPUs (Intel Xeon)."]}